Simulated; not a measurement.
{"formula": "Al10Si2O19", "space_group": "Pm", "property": "spin–orbit splittings at the band edges", "method": {"name": "r²SCAN with spin–orbit coupling", "program": "dft", "known_error": "In our tests on 11 semiconductors with no atom heavier than tellurium, r²SCAN's split-off energies were typically 5% under the measured ones (in Carrier and Wei, arXiv:cond-mat/0403409), while its gaps are usually too narrow, and its spin splittings have had only one test against measurement (Sakano et al., arXiv:1205.3005)."}, "notes": ["The bands, and so the gap, were made self-consistent with spin–orbit coupling, with no atom moved.", "Coordinates of k are in the reciprocal axes of the conventional cell.", "The remaining notes are on the crystal's structure and ground state.", "The gap in r²SCAN is typically 20 to 30% too narrow, by our tests."], "caution": "The crystal's structure or ground state is in some doubt; see the notes after the results.", "structure": {"cell": {"a": 7.446, "b": 2.896, "c": 16.071, "beta": 90.77}, "sites": [["Al", "1a", 0, 0, 0], ["Al", "1a", 0.0021, 0, 0.4744], ["Al", "1a", 0.0975, 0, 0.2963], ["Al", "1a", 0.1961, 0, 0.7312], ["Al", "1a", 0.5888, 0, 0.0204], ["Al", "1a", 0.6997, 0, 0.3159], ["Al", "1b", 0.3169, 0.5, 0.8974], ["Al", "1b", 0.3697, 0.5, 0.4115], ["Al", "1b", 0.8456, 0.5, 0.1585], ["Al", "1b", 0.8623, 0.5, 0.6374], ["Si", "1a", 0.4932, 0, 0.5828], ["Si", "1a", 0.693, 0, 0.8464], ["O", "1a", 0.1811, 0, 0.9324], ["O", "1a", 0.2323, 0, 0.4566], ["O", "1a", 0.347, 0, 0.6514], ["O", "1a", 0.4783, 0, 0.858], ["O", "1a", 0.5186, 0, 0.3842], ["O", "1a", 0.6947, 0, 0.6243], ["O", "1a", 0.7127, 0, 0.1102], ["O", "1a", 0.78, 0, 0.9413], ["O", "1a", 0.9135, 0, 0.3719], ["O", "1a", 0.986, 0, 0.6801], ["O", "1a", 0.9796, 0, 0.2033], ["O", "1b", 0.213, 0.5, 0.7909], ["O", "1b", 0.2241, 0.5, 0.3146], ["O", "1b", 0.469, 0.5, 0.9965], ["O", "1b", 0.4888, 0.5, 0.5296], ["O", "1b", 0.6991, 0.5, 0.2562], ["O", "1b", 0.7496, 0.5, 0.8023], ["O", "1b", 0.9376, 0.5, 0.5295], ["O", "1b", 0.9916, 0.5, 0.0575]], "relaxed_in": "r²SCAN", "starting_structure": "a calculated one from the Materials Project"}, "values": {"r²SCAN_gap_without_the_coupling_eV": 4.68, "r²SCAN_gap_with_the_coupling_eV": 4.68, "valence_top_at": "near k = (0.12, 0.11, −0.1)", "conduction_bottom_at": "Γ", "valence_spin_splitting_meV": 1, "conduction_spin_splitting_meV": 0, "conduction_spin_splitting_coefficient_α_eV_Å": "under 0.05"}, "ground_state": {"method": "r²SCAN", "program": "dft", "energy_above_hull_meV_per_atom": 75, "magnetic_order": "none"}, "notes_on_the_results": {"notes": ["Without the coupling, neither edge is a threefold level that lies clear of the other bands, so no split-off energy is given.", "Spins at the valence edge: the band's two branches lie 1.0 meV apart. The edge is a valley away from the k-points at which time reversal makes them meet, so it has no linear coefficient.", "Spins at the conduction edge: the band's two branches lie within 1 meV of each other. Near Γ they have no splitting that is linear in k, or one with a coefficient under 0.05 eV Å.", "The remaining notes are on the crystal's structure and ground state.", "Learned potentials relaxed some other structures of this formula and put them higher, and DFT didn't calculate them, so one may still be lower."]}, "run_times": {"this_property": ["r²SCAN+SOC single point with band energies (31 atoms, 30 k-points, with a search for the band edges over many further k-points): 1.9 min on 16 vCPUs (AMD EPYC)."]}}